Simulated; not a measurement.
{"formula": "Mo2CoB2", "space_group": "P4/mbm", "property": "plasma frequency and Fermi velocity", "method": {"name": "r²SCAN", "program": "The DFT code and BoltzTraP2 26.3.1", "known_error": "In our tests on 28 metals, its plasma frequencies missed the measured ones by 13% in the median and were mostly too high, most of all in the magnets Fe and FeSn, at 1.7 and 2.6 times the measured."}, "notes": ["BoltzTraP2 interpolated the bands from 1245 irreducible k-points. The sums over the Fermi surface are at 300 K, without spin–orbit coupling. The plasma frequency is Drude's, unscreened. All electrons are taken to have one mean free path λ, which isn't calculated. Correlations that make electrons heavier are left out.", "These are the figures of the magnetic order that is given, and can change much with that order.", "The remaining notes are on the crystal's structure and ground state.", "r²SCAN puts the magnetic metals Cr, Fe and Co too low in energy beside many of their compounds, so one that has been made can seem unstable, most of all where that element is among its competing phases.", "r²SCAN can give a metal moments that are too large, or that the real one lacks, and can choose the wrong order."], "caution": "The crystal's structure or ground state is in some doubt; see the notes after the results.", "values": {"plasma_frequency_eV": 3.11, "rms_fermi_velocity_1e5_m_per_s": 2.97, "resistivity_times_mean_free_path_1e-16_ohm_m2": 16.9, "lowest_plasma_frequency_eV": 2.8, "highest_plasma_frequency_eV": 3.26, "resistivity_times_mean_free_path_along_best_axis_1e-16_ohm_m2": 16.5, "resistivity_times_mean_free_path_along_worst_axis_1e-16_ohm_m2": 17.6, "spin_polarisation_of_current_percent": -8}, "structure": {"cell": {"a": 5.689, "c": 3.179}, "sites": [["Mo", "4g", 0.1779, 0.6779, 0], ["Co", "2b", 0, 0, 0.5], ["B", "4h", 0.3866, 0.8866, 0.5]], "relaxed_in": "r²SCAN", "starting_structure": "a calculated one from the Alexandria database"}, "ground_state": {"method": "r²SCAN", "program": "dft", "energy_above_hull_meV_per_atom": 75, "magnetic_order": "ferrimagnetic"}, "notes_on_the_results": {"notes": ["The plasma frequency is 3.26 eV in the ab plane and 2.80 along c, with a root mean square of 3.11.", "The resistivity times λ is 16.5 × 10⁻¹⁶ Ω m² in the ab plane and 17.6 along c, with a harmonic mean of 16.9.", "The mean plasma frequency is 2.11 eV for the majority spin and 2.29 eV for the minority spin, which add in squares. In these sums the two spins have 0.15 and 0.28 states per eV and atom, with root-mean-square velocities of 3.36 and 2.73 × 10⁵ m/s. With one relaxation time, the current's spin polarisation is 8%, in favour of the minority spin.", "The remaining notes are on the crystal's structure and ground state.", "The crystal lies 75 meV per atom above another structure of this formula, one from the Materials Project in space group Immm.", "A distortion to a lower symmetry shifts atoms by up to 0.05 Å, which is averaged out in the structure that is given."]}, "run_times": {"this_property": ["r²SCAN single point with band energies (20 atoms, 500 k-points, bands at 59 k-points, spin-polarised): 3.0 min on 4 vCPUs (Intel Xeon).", "r²SCAN single point with band energies, 8 runs (20 atoms, 500 k-points, spin-polarised): from 62 s to 2.8 min (both of those: bands at 415 k-points) on 16 vCPUs (Intel Xeon), summing to 15 min.", "BoltzTraP2, band interpolation and Boltzmann transport, 4 runs (20 atoms): from 5 s (21 bands, 59 irreducible k-points) to 20 s (22 bands, 1,245 irreducible k-points) on 4 vCPUs (AMD EPYC), summing to 40 s.", "Together these used 4.2 vCPU-hours."]}}